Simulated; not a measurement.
{"formula": "Tl3AcU2Te6", "space_group": "C2/m", "property": "relaxed structure and formation energy", "method": {"name": "r²SCAN+rVV10", "program": "dft", "known_error": "On compounds of Pa to Cm in our tests, with or without rVV10, it missed over 50 measured formation enthalpies by 0.07 to 0.08 eV per atom and 147 volumes by 2.2% on average."}, "notes": ["A learned potential took the relaxation's first steps, and DFT finished it. No distortion of lower symmetry was looked for, except any that an order of spins or orbitals brings, so the crystal may be unstable against one.", "The values with spin–orbit coupling rest on a further run, with no atom moved and the spins started along c. All the others leave it out. With Pa to Cm we haven't tested the coupling's effect on the formation energy against measurement, and it can differ much between functionals and between programs.", "The hull is built from a list of measured and predicted phases of these elements, in the same method. Most of those were relaxed by a learned potential and then loosely by DFT, which in a few left the potential's cell as it was.", "In our tests the cohesive energies of Th to Cm missed by up to 1 eV per atom.", "Without spin–orbit coupling, which lowers free atoms of Tl, Pb, Bi and Po, the cohesive energy is too high.", "A label such as Tl1 counts that element's sites, in the structure's order.", "The formation energy is relative to hcp Tl, fcc Ac, α-U and trigonal Te.", "Our list of phases has no other structure of this formula, so none was compared.", "A partly filled 5f shell has several states in r²SCAN, and a calculation can end in one that is up to 0.1 eV per atom above the lowest, with another gap and another ranking of the magnetic orders.", "The moments on uranium are the spins alone, without the orbital moment, which opposes the spin and is usually as large or larger. The real moments on uranium, and their order, may be quite different, or they may vanish.", "Actinium and uranium have no stable isotopes, so this crystal is radioactive.", "Its gap is called direct or indirect in the zone of the magnetic cell, which is twice as large as the crystal's primitive cell and folds its bands.", "Its band edges weren't searched for again with spin–orbit coupling, so its gap with that may be too wide. Its two gaps alone don't show whether spin–orbit coupling has inverted the bands.", "With moments on an open 5f shell, the gap in r²SCAN+rVV10 was typically one to two thirds of HSE06's in our tests, both without spin–orbit coupling, which may narrow them.", "With spin–orbit coupling a gap in r²SCAN+rVV10 is usually too narrow, unless the bands are inverted, so it needn't be nearer the real one than the gap without.", "r²SCAN+rVV10 can choose the wrong magnetic order, or give one to a crystal that really has none."], "structure": {"cell": {"a": 7.962, "b": 13.78, "c": 8.526, "beta": 108.13}, "sites": [["Tl", "2a", 0, 0, 0], ["Tl", "4g", 0, 0.337, 0], ["Ac", "2d", 0, 0.5, 0.5], ["U", "4h", 0, 0.1674, 0.5], ["Te", "4i", 0.2277, 0, 0.7228], ["Te", "8j", 0.2509, 0.173, 0.2729]], "relaxed_in": "r²SCAN+rVV10", "before_relaxation": {"source": "a calculated one from the Alexandria database", "space_group": "C2/m", "cell": {"a": 7.914, "b": 13.695, "c": 8.654, "beta": 107.74}, "sites": [["Tl", "2a", 0, 0, 0], ["Tl", "4g", 0, 0.3383, 0], ["Ac", "2d", 0, 0.5, 0.5], ["U", "4h", 0, 0.1677, 0.5], ["Te", "4i", 0.2209, 0, 0.7171], ["Te", "8j", 0.25, 0.1753, 0.2781]]}}, "values": {"formation_energy_eV_per_atom": -0.994, "energy_above_hull_meV_per_atom": 15, "cohesive_energy_eV_per_atom": 4.16, "band_gap_eV": 0.62, "gap_is_direct": true, "least_direct_gap_eV": 0.62, "density_g_per_cm3": 7.78, "volume_Å3_per_atom": 37.04, "magnetic_order": "antiferromagnetic", "kind_of_order_is_decided_in_this_method": true, "net_moment_μB_per_formula_unit": 0.0, "formation_energy_with_spin_orbit_eV_per_atom": -0.937, "band_gap_with_spin_orbit_eV": 0.4, "dimensions_of_bonding": 3, "is_polar": false, "nearest_neighbours_Å": {"U–Te": 3.17, "Ac–Te": 3.3, "Tl–Te": 3.4}, "neighbours": {"Tl1": "6 Te (2 at 3.40 and 4 at 3.49 Å) [TlTe₆ octahedron, angles 82 to 98°]", "Tl2": "6 Te (2 at 3.41, 2 at 3.48 and 2 at 3.50 Å) [TlTe₆ octahedron, angles 82 to 100°]", "Ac": "6 Te (2 at 3.30 and 4 at 3.31 Å) [AcTe₆ octahedron]", "U": "6 Te (2 at 3.17, 2 at 3.18 and 2 at 3.19 Å) [UTe₆ octahedron]", "Te1": "2 U at 3.17 Å, 1 Ac at 3.30 Å and 3 Tl (1 at 3.40 and 2 at 3.48 Å)", "Te2": "2 U at 3.18 and 3.19 Å, 1 Ac at 3.31 Å and 3 Tl (1 at 3.41, 1 at 3.49 and 1 at 3.50 Å)"}, "lowest_mixture_of_other_formulas": [{"formula": "TlUTe2", "space_group": "R-3m", "share_of_atoms": 0.667, "formation_energy_eV_per_atom": -0.839, "structure_is_from": "OQMD"}, {"formula": "TlAc5Te8", "space_group": "I-4", "share_of_atoms": 0.212, "formation_energy_eV_per_atom": -1.781, "structure_is_by_analogy": true}, {"formula": "Tl9AcTe6", "space_group": "I4/m", "share_of_atoms": 0.121, "formation_energy_eV_per_atom": -0.598, "structure_is_by_analogy": true}], "energy_above_that_mixture_meV_per_atom": 15}, "notes_on_the_results": {"notes": ["Through its 6 Te, each Tl shares edges with 6 Tl, 2 Ac and 4 U, and corners with 2 Ac and 4 U. Through its 6 Te, Ac shares edges with 6 Tl and 6 U, and corners with 6 Tl. Through its 6 Te, U shares edges with 6 Tl, 3 Ac and 3 U, and corners with 6 Tl."]}, "run_times": {"relaxation_and_ground_state": ["The learned potential PET-OMat, first guess at the structure, which DFT may not use (12 atoms): 7 s on 4 vCPUs (AMD EPYC).", "r²SCAN+rVV10 single point, 6 runs (12 atoms): from 69 s (30 k-points, light settings) to 8.9 min (32 k-points, spin-polarised, light settings) on 4 vCPUs (Intel Xeon), summing to 34 min.", "r²SCAN+rVV10 single point, 10 runs (spin-polarised): from 77 s (24 atoms, 15 k-points, light settings) to 11 min (24 atoms, 18 k-points, light settings) on 16 vCPUs (Intel Xeon), summing to 33 min.", "r²SCAN+rVV10 relaxation, 4 runs (spin-polarised): from 4.9 min (24 atoms, 50 k-points, 2 steps) to 10 min (24 atoms, 32 k-points, 4 steps) on 16 vCPUs (Intel Xeon), summing to 30 min.", "r²SCAN+rVV10 single point with band energies, 3 runs (24 atoms, spin-polarised): from 2.1 min (16 k-points, bands at 8 k-points) to 7.0 min (50 k-points, bands at 82 k-points) on 16 vCPUs (Intel Xeon), summing to 14 min.", "r²SCAN+rVV10+SOC single point with band energies (24 atoms, 16 k-points, bands at 8 k-points): 34 min on 16 vCPUs (Intel Xeon).", "Together these used 32 vCPU-hours."]}}